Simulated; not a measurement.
{"formula": "CaMgCu2", "space_group": "Pnma", "property": "relaxed structure and formation energy", "method": {"name": "r²SCAN", "program": "dft", "known_error": "On alloys and other crystals with few anions or none in our tests, it missed measured formation enthalpies by 0.05 eV per atom and volumes by 1.5% on average. Its competing phases and elements may have used any of our builds. Put on one zero, their energies agreed within 0.13 meV per atom in nine of ten, but about one magnetic run in fifty ended in another state."}, "notes": ["A learned potential took the relaxation's first steps, and DFT finished it. No distortion of lower symmetry was looked for, except any that an order of spins or orbitals brings, so the crystal may be unstable against one.", "The hull is built from a list of measured and predicted phases of these elements, in the same method. Most of those were relaxed by a learned potential and then loosely by DFT, which in a few left the potential's cell as it was.", "In our tests the cohesive energies of 22 transition metals missed by 0.4 eV per atom on average, and a compound carries its elements' errors in proportion.", "The states at the Fermi level are averaged over about 0.1 eV.", "A label such as Cu1 counts that element's sites, in the structure's order.", "The formation energy is relative to fcc Ca, hcp Mg and fcc Cu.", "Our list of phases has no other structure of this formula, so none was compared."], "values": {"formation_energy_eV_per_atom": -0.069, "energy_above_hull_meV_per_atom": 52, "cohesive_energy_eV_per_atom": 2.97, "band_gap_eV": 0.0, "states_at_fermi_level_per_eV_per_atom": 0.39, "unenhanced_sommerfeld_coefficient_mJ_per_K2_per_mol_of_atoms": 0.93, "density_g_per_cm3": 4.13, "volume_Å3_per_atom": 19.24, "magnetic_order": "none", "dimensions_of_bonding": 3, "is_polar": false, "nearest_neighbours_Å": {"Cu–Cu": 2.48, "Mg–Cu": 2.68, "Ca–Cu": 2.96}, "neighbours": {"Ca": "9 Cu at 2.96 to 3.36 Å and 5 Mg (2 at 3.27, 1 at 3.34 and 2 at 3.37 Å)", "Mg": "5 Cu at 2.68 to 2.92 Å, 2 Mg at 3.05 Å and 5 Ca (2 at 3.27, 1 at 3.34 and 2 at 3.37 Å) [distorted cuboctahedron]", "Cu1": "3 Cu (2 at 2.48 and 1 at 2.58 Å), 2 Mg at 2.68 and 2.92 Å and 5 Ca (2 at 2.99, 1 at 3.08 and 2 at 3.36 Å)", "Cu2": "3 Cu (2 at 2.48 and 1 at 2.58 Å), 3 Mg (1 at 2.79 and 2 at 2.87 Å) and 4 Ca (1 at 2.96, 2 at 3.02 and 1 at 3.23 Å)"}, "shortest_distances_of_other_pairs_Å": {"Ca–Ca": 3.87}, "lowest_mixture_of_other_formulas": [{"formula": "CaMg2Cu9", "space_group": "P6_3/mmc", "share_of_atoms": 0.5, "formation_energy_eV_per_atom": -0.123, "structure_is_from": "OQMD"}, {"formula": "CaCu", "space_group": "P2_1/m", "share_of_atoms": 0.25, "formation_energy_eV_per_atom": -0.108, "structure_is_from": "the Materials Project"}, {"formula": "CaMg2", "space_group": "P6_3/mmc", "share_of_atoms": 0.25, "formation_energy_eV_per_atom": -0.131, "structure_is_from": "the Materials Project"}], "energy_above_that_mixture_meV_per_atom": 52}, "structure": {"cell": {"a": 7.161, "b": 4.3, "c": 9.996}, "sites": [["Ca", "4c", 0.1984, 0.25, 0.1765], ["Mg", "4c", 0.4546, 0.25, 0.8969], ["Cu", "4c", 0.0817, 0.25, 0.8804], ["Cu", "4c", 0.2934, 0.25, 0.4648]], "relaxed_in": "r²SCAN", "before_relaxation": {"source": "a calculated one from the Alexandria database", "space_group": "Pnma", "cell": {"a": 7.136, "b": 4.422, "c": 9.972}, "sites": [["Ca", "4c", 0.1965, 0.25, 0.1751], ["Mg", "4c", 0.4553, 0.25, 0.8961], ["Cu", "4c", 0.0827, 0.25, 0.8787], ["Cu", "4c", 0.29, 0.25, 0.4646]]}}, "notes_on_the_results": {"notes": ["The relaxed crystal is itself among the listed phases, one from Alexandria.", "No lower state came from starting with parallel spins."]}, "run_times": {"relaxation_and_ground_state": ["The learned potential PET-MAD, first guess at the structure, which DFT may not use (16 atoms): 12 s on 4 vCPUs (AMD EPYC).", "r²SCAN single point, 2 runs (16 atoms): 30 s (96 k-points, light settings) and 32 s (36 k-points, spin-polarised) on 4 vCPUs (Intel Xeon).", "r²SCAN single point, 3 runs (16 atoms): from 12 s (96 k-points, spin-polarised, light settings) to 32 s (288 k-points) on 16 vCPUs, summing to 71 s.", "r²SCAN relaxation (16 atoms, 126 k-points, 5 steps): 12 s on 16 vCPUs (AMD EPYC).", "r²SCAN single point with band energies (16 atoms, 144 k-points, bands at 150 k-points): 20 s on 16 vCPUs (AMD EPYC).", "Together these used 32 vCPU-minutes."]}}